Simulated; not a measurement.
{"formula": "CoBO3", "space_group": "R-3c", "property": "point defect", "of": {"defect": "O vacancy"}, "method": {"name": "r²SCAN supercell at one k-point, searched from several starting structures in PBEsol, corrected for its size, and set against HSE06's band edges", "program": "VASP 6.6.1, with our DFT code for the band edges and the permittivity, and pydefect 0.10.1 for the correction", "known_error": "Seven anion vacancies' levels were 0.6 eV from measured ones on average; formation energies were 0.5 eV off for Schottky and Frenkel pairs, nearly all in halides, and a like calculation of neutral oxygen vacancies was 0.8 eV off."}, "notes": ["The remaining notes are on the crystal's structure and ground state.", "The gap in r²SCAN is typically 20 to 30% too narrow, by our tests."], "caution": "Some of these results are doubtful; see the notes after them.", "structure": {"cell": {"a": 4.448, "c": 13.652}, "sites": [["Co", "6b", 0, 0, 0], ["B", "6a", 0, 0, 0.25], ["O", "18e", 0.3086, 0, 0.25]], "relaxed_in": "r²SCAN", "starting_structure": "a calculated one from the Open Quantum Materials Database"}, "values": {"host_band_gap_eV": 3.27, "stable_charges": [2, 1, 0, -1], "transition_levels": [{"charges": "+2/+1", "above_valence_band_eV": 0.36, "below_conduction_band_eV": 2.9}, {"charges": "+1/0", "above_valence_band_eV": 2.35, "below_conduction_band_eV": 0.91}, {"charges": "0/-1", "above_valence_band_eV": 2.37, "below_conduction_band_eV": 0.9}], "formation_energy_with_fermi_level_at_valence_band_top_eV": {"+2": 1.58, "+1": 1.94, "0": 4.29, "-1": 6.67}, "formation_energy_with_fermi_level_in_mid_gap_eV": 3.57, "growth_for_these_energies": {"chemical_potentials_from_elements_at_0_K_eV": {"O": -0.78}, "in_equilibrium_with": ["the phases into which the crystal would decompose, in its place", "solid Co₂O₃ (structure by analogy)", "solid Co₃O₄ from the Materials Project"]}, "unpaired_electrons": {"+2": 0, "+1": 3, "0": 2, "-1": 3}, "capture_of_a_carrier": {"charge_before": 0, "captures": "hole", "zero_phonon_line_eV": 2.35, "relaxation_energy_eV": 0.67, "mean_phonon_energy_meV": 34, "huang_rhys_factor": 19.6, "classical_barrier_to_nonradiative_capture_eV": 1.06, "emission_peak_if_radiative_eV": 1.69, "emission_width_at_300_K_eV": 0.47}}, "ground_state": {"method": "r²SCAN", "program": "our DFT code", "energy_above_hull_meV_per_atom": 42, "magnetic_order": "none"}, "notes_on_the_results": {"notes": ["Charges from +2 to −2 were calculated, in a supercell of 110 atoms whose images lie 9.5 Å apart. There, at one mean-value k-point, away from Γ, VASP relaxed 13 defect structures with PBEsol, and then, with r²SCAN, the best at each charge that the defect held. A relaxation stops, often at its first step in the second functional, once it is predicted to gain under 4 meV more in the first or 8 meV in the second, and that gain is counted. One that runs out of steps may have up to 50 meV left. The size correction (after Kumagai and Oba) uses a static permittivity of 8.8.", "Aligned by the mean electrostatic potential, HSE06's valence-band top lies 1.38 eV below r²SCAN's, and its conduction-band bottom 0.75 eV above r²SCAN's, whose gap is 1.14 eV with the supercell's settings. Unless it is said below, a deep level stays put while those edges move, so its depth changes by that edge's shift.", "At a charge of +2, its nearest B (at first 1.37 Å away) moves about 0.6 Å outwards. At a charge of +1, with three unpaired electrons and 77% of the atoms' spin on two Co, one B atom nearby moves 1.0 Å away from the site, and then has 3 O at 1.33 to 1.53 Å. At a charge of 0, with two unpaired electrons and 72% of the atoms' spin on two Co, its nearest B (at first 1.37 Å away) moves about 0.5 Å outwards. At a charge of −1, with three unpaired electrons and 58% of the atoms' spin on one Co, its nearest B (at first 1.37 Å away) moves by under 0.05 Å on average.", "By these energies the crystal can't form from O₂ at 1000 K and 1 bar (−1.10 eV for O), so, of the growths that its competing phases allow, the one that needs the least of that gas is taken, whether or not it is the best. These energies put the crystal 42 meV per atom above its competing phases of other formulas, so it is taken as level with them, which narrows the chemical potentials' range or fixes them.", "At a charge of 0 the defect can capture a hole from the valence-band top, which frees 2.35 eV. The atoms then move, by 2.9 amu^½ Å in mass-weighted distance, and give 0.67 eV to phonons, so the emission peaks at 1.69 eV. Of that relaxation, 0.09 eV is the correction for the cell's size, mostly for the ions' polarisation beyond it. The motion and its forces are only those within the cell. By the forces that set off that motion, the phonons' mean energy is 34 meV, and so the Huang–Rhys factor is 20. That makes the band 0.36 eV wide at half its height in the cold, and 0.47 eV at 300 K. The two states' parabolas cross 1.1 eV up, which is the classical barrier to capture without light. Any error in HSE06's gap passes into these energies. Stiff modes rule the phonons' mean energy, so the Huang–Rhys factor is a lower bound. In our tests in GaN, this method's emission peaks were 0.15 to 0.9 eV too low.", "The level (+2/+1) lies inside r²SCAN's own valence band, and would leave the gap if it moved with that edge to HSE06's. The charge 0 is stable by only 0.01 eV, which is within this method's error, so it may not be stable at all. Each charge's spin was chosen at a k-point that splits degenerate levels, and in PBEsol unless another came close there, so a higher one may be the true one. Only the nearest neighbours are listed, so longer bonds may be left out. The host's Co may turn high-spin beside a defect, which wasn't sought, so lower states may have been missed. HSE06 may make the gap of a non-magnetic compound of Co far too wide, as it does pyrite's by over 1 eV, so levels may lie nearer one edge or both than is given. The edges' error also passes into the formation energies of charged states, and of those with a shallow or localised carrier."]}, "run_times": {"this_property": ["Our DFT code, r²SCAN single point (10 atoms, 100 k-points): 5 s on 4 vCPUs (Intel Xeon).", "Our DFT code, HSE06 single point with band energies (10 atoms, 200 k-points, bands at 2 k-points): 50 s on 16 vCPUs (Intel Xeon).", "Our DFT code, r²SCAN single point with band energies (10 atoms, 245 k-points, bands at 4 k-points): 5 s on 4 vCPUs (Intel Xeon).", "Our DFT code, r²SCAN DFPT Γ-point phonons, permittivity and Born charges with their ground state (10 atoms, 320 k-points, further k-points of its own for the field's response): 26 s on 16 vCPUs (Intel Xeon).", "pydefect, finite-size charge corrections, 17 runs: 2 to 3 s each on 4 vCPUs, summing to 46 s.", "Its runs, timed or not, include those on the perfect crystal, and any on an element, but not those behind its hull of competing phases."]}}